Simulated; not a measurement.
{"material": "amorphous Lu₁O₁.₂₉N₀.₁₄ on GaN", "family": "amorphous insulators on GaN and silicon carbide", "design": {"channel": "GaN", "host": "Lu", "guest": null, "share": 0.3, "nitrogen": 0.1}, "what": "one periodic stack of amorphous Lu₁O₁.₂₉N₀.₁₄ and GaN(0001), with two interfaces", "formula": "Ga120Lu43H18N127O63", "method": "Quenched from the melt with the learned potential PET-MAD, and partly relaxed in r²SCAN with the channel's inner planes held. The barriers use this stack's line-up, HSE06 edges for the channel, and dielectric-dependent PBE0 edges for the vibrating glass. The channel is two mirrored halves, whose backs are capped with hydrogen and face each other across a gap.", "check_against_measurements": {"summary": "Barriers for holes were compared with 18 photoemission values from three groups, mostly of simple oxides on GaN. A change of insulator within one group's values was 0.63 eV off, against 1.03 eV for predicting no change, but among the metal oxides alone it was hardly better than predicting no change. Barriers for electrons failed the same check (1.6 eV off, no better than no change), and oxynitrides, the interface's own dipole and the other properties are unchecked.", "properties": {"barrier for holes": {"bar": "missed, with an error in a change of 0.63 eV, where 0.5 was allowed and predicting no change gives 1.03", "least_change_taken_as_resolved": "0.65 eV"}}, "failed": {"barrier for electrons": "an error in a change of 1.63 eV, against a bar of 0.50 and 1.60 for predicting no change"}}, "known_limit": "Against 12 measured cases on GaN and SiC, ten of this method's conduction edges were within about 0.8 eV, as often high as low. MgO's was about 3 eV too low, and that of an oxide of Al and Ti 1.5 eV too high. So a change in the barrier for electrons between insulators was no better than predicting none.", "caveats": ["By our own rule, a cell is partly crystallised if its cations' strongest Bragg peak is over half a perfect crystal's. Glassy ones have 0.15 to 0.4 of it, and some lie between.", "The hybrid's gaps of these glasses can miss those of real films by about 2 eV either way. Silica's is 9.9 eV against a measured 8.9 (Afanas'ev and Stesmans, 2000), and MgO's barriers on GaN are 2.3 eV for holes and 0.1 for electrons, against a measured 1.2 and 2.8 (Supardan and colleagues, 2019)."], "quench_ps": 13.8, "partly_crystallised": false, "strongest_bragg_peak_of_the_cations": 0.446, "barriers_ev": {"electrons": 1.007, "holes": 0.012}, "r2scan_gap_at_one_k_point_ev": 1.517, "largest_force_left_ev_angstrom": 0.381, "structure_from_learned_potential": {"lattice_angstrom": [[9.567, 5.524, 0.0], [-9.567, 5.524, 0.0], [0.0, 0.0, 45.305]], "sites_fractional": [["Ga", 0.9957, 0.4993, 0.6115], ["Ga", 0.1627, 0.837, 0.6246], ["Ga", 0.9922, 0.014, 0.6182], ["Ga", 0.1673, 0.3383, 0.6184], ["Ga", 0.3314, 0.674, 0.6191], ["Ga", 0.3191, 0.1577, 0.6198], ["Ga", 0.4973, 0.5105, 0.6181], ["Ga", 0.6661, 0.8372, 0.6185], ["Ga", 0.514, 0.0178, 0.6188], ["Ga", 0.6629, 0.3433, 0.6209], ["Ga", 0.8352, 0.6804, 0.6194], ["Ga", 0.798, 0.1531, 0.6203], ["N", 0.1618, 0.671, 0.6061], ["N", 0.3325, 0.9966, 0.6072], ["N", 0.163, 0.1716, 0.6041], ["N", 0.3295, 0.5076, 0.6043], ["N", 0.4984, 0.839, 0.6051], ["N", 0.4887, 0.3351, 0.6069], ["N", 0.6665, 0.6706, 0.6042], ["N", 0.825, 0.0052, 0.6037], ["N", 0.6621, 0.1865, 0.6011], ["N", 0.8334, 0.5106, 0.6054], ["N", 0.0025, 0.8468, 0.6063], ["N", 0.987, 0.3254, 0.6077], ["Ga", 0.1684, 0.6699, 0.5617], ["Ga", 0.3335, 0.9993, 0.5631], ["Ga", 0.1668, 0.1668, 0.5615], ["Ga", 0.3335, 0.5012, 0.5616], ["Ga", 0.5004, 0.8344, 0.5621], ["Ga", 0.4984, 0.3327, 0.563], ["Ga", 0.6669, 0.6673, 0.5615], ["Ga", 0.8323, 0.0004, 0.5614], ["Ga", 0.6663, 0.1686, 0.5603], ["Ga", 0.8305, 0.5004, 0.5614], ["Ga", 0.0013, 0.8353, 0.5628], ["Ga", 0.9978, 0.3296, 0.5619], ["N", 0.0, 0.5, 0.5479], ["N", 0.1667, 0.8333, 0.5479], ["N", 0.0, 0.0, 0.5479], ["N", 0.1667, 0.3333, 0.5479], ["N", 0.3333, 0.6667, 0.5479], ["N", 0.3333, 0.1667, 0.5479], ["N", 0.5, 0.5, 0.5479], ["N", 0.6667, 0.8333, 0.5479], ["N", 0.5, 0.0, 0.5479], ["N", 0.6667, 0.3333, 0.5479], ["N", 0.8333, 0.6667, 0.5479], ["N", 0.8333, 0.1667, 0.5479], ["Ga", 0.0, 0.5, 0.5047], ["Ga", 0.1667, 0.8333, 0.5047], ["Ga", 0.0, 0.0, 0.5047], ["Ga", 0.1667, 0.3333, 0.5047], ["Ga", 0.3333, 0.6667, 0.5047], ["Ga", 0.3333, 0.1667, 0.5047], ["Ga", 0.5, 0.5, 0.5047], ["Ga", 0.6667, 0.8333, 0.5047], ["Ga", 0.5, 0.0, 0.5047], ["Ga", 0.6667, 0.3333, 0.5047], ["Ga", 0.8333, 0.6667, 0.5047], ["Ga", 0.8333, 0.1667, 0.5047], ["N", 0.1667, 0.6667, 0.4905], ["N", 0.3333, 1.0, 0.4905], ["N", 0.1667, 0.1667, 0.4905], ["N", 0.3333, 0.5, 0.4905], ["N", 0.5, 0.8333, 0.4905], ["N", 0.5, 0.3333, 0.4905], ["N", 0.6667, 0.6667, 0.4905], ["N", 0.8333, 1.0, 0.4905], ["N", 0.6667, 0.1667, 0.4905], ["N", 0.8333, 0.5, 0.4905], ["N", 0.0, 0.8333, 0.4905], ["N", 1.0, 0.3333, 0.4905], ["Ga", 0.1667, 0.6667, 0.4473], ["Ga", 0.3333, 1.0, 0.4473], ["Ga", 0.1667, 0.1667, 0.4473], ["Ga", 0.3333, 0.5, 0.4473], ["Ga", 0.5, 0.8333, 0.4473], ["Ga", 0.5, 0.3333, 0.4473], ["Ga", 0.6667, 0.6667, 0.4473], ["Ga", 0.8333, 1.0, 0.4473], ["Ga", 0.6667, 0.1667, 0.4473], ["Ga", 0.8333, 0.5, 0.4473], ["Ga", 0.0, 0.8333, 0.4473], ["Ga", 1.0, 0.3333, 0.4473], ["N", 0.0, 0.5, 0.4332], ["N", 0.1667, 0.8333, 0.4332], ["N", 0.0, 0.0, 0.4332], ["N", 0.1667, 0.3333, 0.4332], ["N", 0.3333, 0.6667, 0.4332], ["N", 0.3333, 0.1667, 0.4332], ["N", 0.5, 0.5, 0.4332], ["N", 0.6667, 0.8333, 0.4332], ["N", 0.5, 0.0, 0.4332], ["N", 0.6667, 0.3333, 0.4332], ["N", 0.8333, 0.6667, 0.4332], ["N", 0.8333, 0.1667, 0.4332], ["Ga", 0.0, 0.5, 0.39], ["Ga", 0.1667, 0.8333, 0.39], ["Ga", 0.0, 0.0, 0.39], ["Ga", 0.1667, 0.3333, 0.39], ["Ga", 0.3333, 0.6667, 0.39], ["Ga", 0.3333, 0.1667, 0.39], ["Ga", 0.5, 0.5, 0.39], ["Ga", 0.6667, 0.8333, 0.39], ["Ga", 0.5, 0.0, 0.39], ["Ga", 0.6667, 0.3333, 0.39], ["Ga", 0.8333, 0.6667, 0.39], ["Ga", 0.8333, 0.1667, 0.39], ["N", 0.1667, 0.6667, 0.3759], ["N", 0.3333, 1.0, 0.3759], ["N", 0.1667, 0.1667, 0.3759], ["N", 0.3333, 0.5, 0.3759], ["N", 0.5, 0.8333, 0.3759], ["N", 0.5, 0.3333, 0.3759], ["N", 0.6667, 0.6667, 0.3759], ["N", 0.8333, 1.0, 0.3759], ["N", 0.6667, 0.1667, 0.3759], ["N", 0.8333, 0.5, 0.3759], ["N", 0.0, 0.8333, 0.3759], ["N", 1.0, 0.3333, 0.3759], ["H", 0.3333, 1.0, 0.3534], ["H", 0.1667, 0.1667, 0.3534], ["H", 0.3333, 0.5, 0.3534], ["H", 0.5, 0.8333, 0.3534], ["H", 0.6667, 0.6667, 0.3534], ["H", 0.6667, 0.1667, 0.3534], ["H", 0.8333, 0.5, 0.3534], ["H", 0.0, 0.8333, 0.3534], ["H", 1.0, 0.3333, 0.3534], ["Ga", 0.0022, 0.4892, 0.9956], ["Ga", 0.1613, 0.8268, 0.0022], ["Ga", 0.9951, 0.0038, 0.999], ["Ga", 0.1683, 0.333, 0.0018], ["Ga", 0.3308, 0.6686, 0.9987], ["Ga", 0.3293, 0.1643, 0.0093], ["Ga", 0.4969, 0.5005, 0.9988], ["Ga", 0.6642, 0.8284, 0.0005], ["Ga", 0.4991, 0.9996, 0.9987], ["Ga", 0.6643, 0.3326, 0.0007], ["Ga", 0.8348, 0.67, 0.9994], ["Ga", 0.8249, 0.1602, 0.0016], ["N", 0.1615, 0.6591, 0.014], ["N", 0.3326, 0.9976, 0.0145], ["N", 0.1632, 0.1641, 0.0157], ["N", 0.3336, 0.5034, 0.0141], ["N", 0.4979, 0.834, 0.0134], ["N", 0.4967, 0.3338, 0.0143], ["N", 0.6654, 0.6619, 0.0141], ["N", 0.8284, 0.995, 0.0151], ["N", 0.6601, 0.1655, 0.0146], ["N", 0.8355, 0.5005, 0.0121], ["N", 0.9977, 0.8366, 0.014], ["N", 0.9968, 0.3255, 0.0146], ["Ga", 0.1656, 0.6639, 0.0569], ["Ga", 0.3338, 0.9976, 0.0585], ["Ga", 0.1638, 0.1662, 0.0589], ["Ga", 0.3339, 0.5013, 0.0572], ["Ga", 0.4997, 0.8332, 0.0569], ["Ga", 0.502, 0.3361, 0.0583], ["Ga", 0.667, 0.6662, 0.0571], ["Ga", 0.8329, 0.9993, 0.0576], ["Ga", 0.6658, 0.1663, 0.0575], ["Ga", 0.8355, 0.501, 0.0562], ["Ga", 0.9991, 0.8339, 0.0572], ["Ga", 0.9993, 0.3331, 0.0572], ["N", 0.0, 0.5, 0.0715], ["N", 0.1667, 0.8333, 0.0715], ["N", 0.0, 0.0, 0.0715], ["N", 0.1667, 0.3333, 0.0715], ["N", 0.3333, 0.6667, 0.0715], ["N", 0.3333, 0.1667, 0.0715], ["N", 0.5, 0.5, 0.0715], ["N", 0.6667, 0.8333, 0.0715], ["N", 0.5, 0.0, 0.0715], ["N", 0.6667, 0.3333, 0.0715], ["N", 0.8333, 0.6667, 0.0715], ["N", 0.8333, 0.1667, 0.0715], ["Ga", 0.0, 0.5, 0.1147], ["Ga", 0.1667, 0.8333, 0.1147], ["Ga", 0.0, 0.0, 0.1147], ["Ga", 0.1667, 0.3333, 0.1147], ["Ga", 0.3333, 0.6667, 0.1147], ["Ga", 0.3333, 0.1667, 0.1147], ["Ga", 0.5, 0.5, 0.1147], ["Ga", 0.6667, 0.8333, 0.1147], ["Ga", 0.5, 0.0, 0.1147], ["Ga", 0.6667, 0.3333, 0.1147], ["Ga", 0.8333, 0.6667, 0.1147], ["Ga", 0.8333, 0.1667, 0.1147], ["N", 0.1667, 0.6667, 0.1288], ["N", 0.3333, 1.0, 0.1288], ["N", 0.1667, 0.1667, 0.1288], ["N", 0.3333, 0.5, 0.1288], ["N", 0.5, 0.8333, 0.1288], ["N", 0.5, 0.3333, 0.1288], ["N", 0.6667, 0.6667, 0.1288], ["N", 0.8333, 1.0, 0.1288], ["N", 0.6667, 0.1667, 0.1288], ["N", 0.8333, 0.5, 0.1288], ["N", 0.0, 0.8333, 0.1288], ["N", 1.0, 0.3333, 0.1288], ["Ga", 0.1667, 0.6667, 0.172], ["Ga", 0.3333, 1.0, 0.172], ["Ga", 0.1667, 0.1667, 0.172], ["Ga", 0.3333, 0.5, 0.172], ["Ga", 0.5, 0.8333, 0.172], ["Ga", 0.5, 0.3333, 0.172], ["Ga", 0.6667, 0.6667, 0.172], ["Ga", 0.8333, 1.0, 0.172], ["Ga", 0.6667, 0.1667, 0.172], ["Ga", 0.8333, 0.5, 0.172], ["Ga", 0.0, 0.8333, 0.172], ["Ga", 1.0, 0.3333, 0.172], ["N", 0.0, 0.5, 0.1861], ["N", 0.1667, 0.8333, 0.1861], ["N", 0.0, 0.0, 0.1861], ["N", 0.1667, 0.3333, 0.1861], ["N", 0.3333, 0.6667, 0.1861], ["N", 0.3333, 0.1667, 0.1861], ["N", 0.5, 0.5, 0.1861], ["N", 0.6667, 0.8333, 0.1861], ["N", 0.5, 0.0, 0.1861], ["N", 0.6667, 0.3333, 0.1861], ["N", 0.8333, 0.6667, 0.1861], ["N", 0.8333, 0.1667, 0.1861], ["Ga", 0.0, 0.5, 0.2293], ["Ga", 0.1667, 0.8333, 0.2293], ["Ga", 0.0, 0.0, 0.2293], ["Ga", 0.1667, 0.3333, 0.2293], ["Ga", 0.3333, 0.6667, 0.2293], ["Ga", 0.3333, 0.1667, 0.2293], ["Ga", 0.5, 0.5, 0.2293], ["Ga", 0.6667, 0.8333, 0.2293], ["Ga", 0.5, 0.0, 0.2293], ["Ga", 0.6667, 0.3333, 0.2293], ["Ga", 0.8333, 0.6667, 0.2293], ["Ga", 0.8333, 0.1667, 0.2293], ["N", 0.1667, 0.6667, 0.2434], ["N", 0.3333, 1.0, 0.2434], ["N", 0.1667, 0.1667, 0.2434], ["N", 0.3333, 0.5, 0.2434], ["N", 0.5, 0.8333, 0.2434], ["N", 0.5, 0.3333, 0.2434], ["N", 0.6667, 0.6667, 0.2434], ["N", 0.8333, 1.0, 0.2434], ["N", 0.6667, 0.1667, 0.2434], ["N", 0.8333, 0.5, 0.2434], ["N", 0.0, 0.8333, 0.2434], ["N", 1.0, 0.3333, 0.2434], ["H", 0.3333, 1.0, 0.2659], ["H", 0.1667, 0.1667, 0.2659], ["H", 0.3333, 0.5, 0.2659], ["H", 0.5, 0.8333, 0.2659], ["H", 0.6667, 0.6667, 0.2659], ["H", 0.6667, 0.1667, 0.2659], ["H", 0.8333, 0.5, 0.2659], ["H", 0.0, 0.8333, 0.2659], ["H", 1.0, 0.3333, 0.2659], ["Lu", 0.2772, 0.3736, 0.8698], ["Lu", 0.795, 0.1178, 0.8136], ["O", 0.7455, 0.5531, 0.7146], ["O", 0.3034, 0.3812, 0.8221], ["Lu", 0.6612, 0.9612, 0.9334], ["O", 0.8939, 0.3493, 0.6866], ["O", 0.5902, 0.0756, 0.8007], ["O", 0.41, 0.2724, 0.8701], ["Lu", 0.6565, 0.6518, 0.9308], ["Lu", 0.6835, 0.6859, 0.6878], ["Lu", 0.8334, 0.4896, 0.9414], ["O", 0.141, 0.8427, 0.7509], ["Lu", 0.5143, 0.6984, 0.756], ["Lu", 0.9153, 0.6958, 0.8727], ["Lu", 0.9053, 0.6989, 0.7457], ["O", 0.7413, 0.2495, 0.848], ["N", 0.668, 0.3695, 0.6618], ["O", 0.1665, 0.8311, 0.9625], ["Lu", 0.9307, 0.027, 0.7498], ["O", 0.8454, 0.6794, 0.9569], ["O", 0.1311, 0.3767, 0.9021], ["O", 0.654, 0.8055, 0.9602], ["O", 0.4226, 0.0824, 0.7615], ["O", 0.8843, 0.8476, 0.7175], ["Lu", 0.9411, 0.3639, 0.7383], ["O", 0.4579, 0.5462, 0.8986], ["O", 0.1131, 0.1357, 0.863], ["O", 0.4262, 0.8296, 0.7617], ["Lu", 0.9886, 0.2537, 0.9403], ["O", 0.6425, 0.3357, 0.96], ["Lu", 0.0579, 0.9019, 0.9364], ["O", 0.9038, 0.669, 0.7936], ["Lu", 0.6272, 0.3644, 0.8685], ["O", 0.0123, 0.4689, 0.7803], ["O", 0.5992, 0.2021, 0.8991], ["O", 0.2994, 0.5917, 0.8542], ["O", 0.7219, 0.2937, 0.7504], ["N", 0.2169, 0.7187, 0.8063], ["O", 0.3282, 0.6754, 0.9574], ["Lu", 0.4645, 0.1795, 0.8017], ["O", 0.4967, 0.5285, 0.6595], ["Lu", 0.7596, 0.7968, 0.8062], ["Lu", 0.516, 0.495, 0.8074], ["Lu", 0.5503, 0.7216, 0.8671], ["O", 0.8487, 0.6973, 0.6602], ["O", 0.6306, 0.388, 0.8191], ["O", 0.499, 0.9952, 0.7094], ["Lu", 0.4482, 0.8509, 0.8091], ["O", 0.2604, 0.0794, 0.8176], ["O", 0.7938, 0.1268, 0.962], ["Lu", 0.5859, 0.3885, 0.7412], ["Lu", 0.8636, 0.4756, 0.8097], ["O", 0.999, 0.5819, 0.7258], ["N", 0.968, 0.9583, 0.7947], ["Lu", 0.4788, 0.1683, 0.935], ["O", 0.3387, 0.6918, 0.6599], ["O", 0.8431, 0.1365, 0.7231], ["O", 0.5174, 0.7167, 0.7094], ["Lu", 0.1949, 0.6793, 0.7592], ["Lu", 0.1174, 0.1654, 0.8138], ["Lu", 0.2401, 0.0415, 0.8678], ["Lu", 0.593, 0.0445, 0.8697], ["O", 0.0906, 0.8366, 0.847], ["O", 0.1161, 0.724, 0.9003], ["N", 0.6494, 0.0673, 0.6522], ["O", 0.7051, 0.8266, 0.9016], ["O", 0.7183, 0.9416, 0.7725], ["Lu", 0.2024, 0.7213, 0.8564], ["Lu", 0.2953, 0.8173, 0.93], ["O", 0.2758, 0.0247, 0.9165], ["O", 0.0626, 0.2302, 0.7711], ["O", 0.0037, 0.0303, 0.9589], ["O", 0.3026, 0.5352, 0.7655], ["N", 0.9885, 0.4439, 0.955], ["O", 0.4275, 0.4295, 0.7147], ["Lu", 0.4559, 0.3247, 0.6749], ["O", 0.1842, 0.3243, 0.9618], ["O", 0.1837, 0.3596, 0.6585], ["O", 0.6754, 0.8279, 0.6587], ["O", 0.4883, 0.5028, 0.9581], ["Lu", 0.8801, 0.539, 0.6822], ["O", 0.9806, 0.0543, 0.6581], ["Lu", 0.9474, 0.3401, 0.8708], ["O", 0.392, 0.9418, 0.8493], ["Lu", 0.3245, 0.5247, 0.6867], ["O", 0.8408, 0.1367, 0.9004], ["N", 0.0063, 0.2812, 0.8321], ["O", 0.1348, 0.8246, 0.665], ["Lu", 0.0535, 0.9475, 0.6831], ["O", 0.4953, 0.2277, 0.71], ["Lu", 0.3181, 0.0268, 0.7234], ["Lu", 0.1859, 0.4862, 0.8095], ["O", 0.9693, 0.8819, 0.8949], ["O", 0.9623, 0.5349, 0.8523], ["Lu", 0.5217, 0.8664, 0.6773], ["O", 0.1527, 0.1034, 0.7209], ["O", 0.5167, 0.6974, 0.8094], ["O", 0.6559, 0.6221, 0.77], ["O", 0.7038, 0.6591, 0.8462], ["Lu", 0.2511, 0.3249, 0.7455], ["Lu", 0.3098, 0.4989, 0.9359], ["Lu", 0.1122, 0.8677, 0.8005], ["O", 0.4847, 0.8727, 0.9009], ["Lu", 0.6036, 0.0499, 0.752], ["O", 0.2889, 0.1318, 0.6604], ["Lu", 0.8847, 0.9991, 0.8759], ["Lu", 0.9998, 0.2309, 0.6841], ["N", 0.7045, 0.9447, 0.8436], ["Lu", 0.6676, 0.204, 0.6882], ["O", 0.7526, 0.5283, 0.901], ["O", 0.1392, 0.3888, 0.7155], ["O", 0.4882, 0.0012, 0.9566], ["O", 0.426, 0.3296, 0.7746]]}, "structure_after_r2scan": {"lattice_angstrom": [[9.567, 5.524, 0.0], [-9.567, 5.524, 0.0], [0.0, 0.0, 45.305]], "sites_fractional": [["Ga", 0.999, 0.4969, 0.6113], ["Ga", 0.1684, 0.8359, 0.6238], ["Ga", 0.9968, 0.0108, 0.6187], ["Ga", 0.1717, 0.3365, 0.6185], ["Ga", 0.3349, 0.6708, 0.6196], ["Ga", 0.3235, 0.157, 0.6192], ["Ga", 0.5018, 0.5077, 0.6186], ["Ga", 0.6716, 0.8345, 0.6185], ["Ga", 0.5186, 0.0148, 0.6192], ["Ga", 0.6685, 0.3412, 0.621], ["Ga", 0.8397, 0.6762, 0.6193], ["Ga", 0.8021, 0.1501, 0.6205], ["N", 0.1661, 0.6686, 0.6061], ["N", 0.3378, 0.9963, 0.6067], ["N", 0.1662, 0.1697, 0.604], ["N", 0.3342, 0.5058, 0.6044], ["N", 0.5024, 0.8359, 0.6053], ["N", 0.494, 0.3336, 0.6067], ["N", 0.6707, 0.6676, 0.6042], ["N", 0.8301, 0.0032, 0.6039], ["N", 0.6664, 0.1834, 0.6013], ["N", 0.8369, 0.5076, 0.6047], ["N", 0.0064, 0.8446, 0.6062], ["N", 0.9916, 0.3239, 0.6074], ["Ga", 0.169, 0.6699, 0.5619], ["Ga", 0.3344, 0.9992, 0.5631], ["Ga", 0.1669, 0.1666, 0.5617], ["Ga", 0.3341, 0.5012, 0.5619], ["Ga", 0.5008, 0.8341, 0.5624], ["Ga", 0.4991, 0.3327, 0.5631], ["Ga", 0.6672, 0.6669, 0.5618], ["Ga", 0.8329, 0.0003, 0.5616], ["Ga", 0.6666, 0.1686, 0.5605], ["Ga", 0.831, 0.5003, 0.5614], ["Ga", 0.0015, 0.8353, 0.563], ["Ga", 0.9981, 0.3289, 0.5622], ["N", 0.0, 0.5, 0.5479], ["N", 0.1667, 0.8333, 0.5479], ["N", 0.0, 0.0, 0.5479], ["N", 0.1667, 0.3333, 0.5479], ["N", 0.3333, 0.6667, 0.5479], ["N", 0.3333, 0.1667, 0.5479], ["N", 0.5, 0.5, 0.5479], ["N", 0.6667, 0.8333, 0.5479], ["N", 0.5, 0.0, 0.5479], ["N", 0.6667, 0.3333, 0.5479], ["N", 0.8333, 0.6667, 0.5479], ["N", 0.8333, 0.1667, 0.5479], ["Ga", 0.0, 0.5, 0.5047], ["Ga", 0.1667, 0.8333, 0.5047], ["Ga", 0.0, 0.0, 0.5047], ["Ga", 0.1667, 0.3333, 0.5047], ["Ga", 0.3333, 0.6667, 0.5047], ["Ga", 0.3333, 0.1667, 0.5047], ["Ga", 0.5, 0.5, 0.5047], ["Ga", 0.6667, 0.8333, 0.5047], ["Ga", 0.5, 0.0, 0.5047], ["Ga", 0.6667, 0.3333, 0.5047], ["Ga", 0.8333, 0.6667, 0.5047], ["Ga", 0.8333, 0.1667, 0.5047], ["N", 0.1667, 0.6667, 0.4905], ["N", 0.3333, 1.0, 0.4905], ["N", 0.1667, 0.1667, 0.4905], ["N", 0.3333, 0.5, 0.4905], ["N", 0.5, 0.8333, 0.4905], ["N", 0.5, 0.3333, 0.4905], ["N", 0.6667, 0.6667, 0.4905], ["N", 0.8333, 1.0, 0.4905], ["N", 0.6667, 0.1667, 0.4905], ["N", 0.8333, 0.5, 0.4905], ["N", 0.0, 0.8333, 0.4905], ["N", 1.0, 0.3333, 0.4905], ["Ga", 0.1667, 0.6667, 0.4473], ["Ga", 0.3333, 1.0, 0.4473], ["Ga", 0.1667, 0.1667, 0.4473], ["Ga", 0.3333, 0.5, 0.4473], ["Ga", 0.5, 0.8333, 0.4473], ["Ga", 0.5, 0.3333, 0.4473], ["Ga", 0.6667, 0.6667, 0.4473], ["Ga", 0.8333, 1.0, 0.4473], ["Ga", 0.6667, 0.1667, 0.4473], ["Ga", 0.8333, 0.5, 0.4473], ["Ga", 0.0, 0.8333, 0.4473], ["Ga", 1.0, 0.3333, 0.4473], ["N", 0.0, 0.5, 0.4332], ["N", 0.1667, 0.8333, 0.4332], ["N", 0.0, 0.0, 0.4332], ["N", 0.1667, 0.3333, 0.4332], ["N", 0.3333, 0.6667, 0.4332], ["N", 0.3333, 0.1667, 0.4332], ["N", 0.5, 0.5, 0.4332], ["N", 0.6667, 0.8333, 0.4332], ["N", 0.5, 0.0, 0.4332], ["N", 0.6667, 0.3333, 0.4332], ["N", 0.8333, 0.6667, 0.4332], ["N", 0.8333, 0.1667, 0.4332], ["Ga", 0.0, 0.5, 0.39], ["Ga", 0.1667, 0.8333, 0.39], ["Ga", 0.0, 0.0, 0.39], ["Ga", 0.1667, 0.3333, 0.39], ["Ga", 0.3333, 0.6667, 0.39], ["Ga", 0.3333, 0.1667, 0.39], ["Ga", 0.5, 0.5, 0.39], ["Ga", 0.6667, 0.8333, 0.39], ["Ga", 0.5, 0.0, 0.39], ["Ga", 0.6667, 0.3333, 0.39], ["Ga", 0.8333, 0.6667, 0.39], ["Ga", 0.8333, 0.1667, 0.39], ["N", 0.1667, 0.6667, 0.3759], ["N", 0.3333, 1.0, 0.3759], ["N", 0.1667, 0.1667, 0.3759], ["N", 0.3333, 0.5, 0.3759], ["N", 0.5, 0.8333, 0.3759], ["N", 0.5, 0.3333, 0.3759], ["N", 0.6667, 0.6667, 0.3759], ["N", 0.8333, 1.0, 0.3759], ["N", 0.6667, 0.1667, 0.3759], ["N", 0.8333, 0.5, 0.3759], ["N", 0.0, 0.8333, 0.3759], ["N", 1.0, 0.3333, 0.3759], ["H", 0.3333, 1.0, 0.3534], ["H", 0.1667, 0.1667, 0.3534], ["H", 0.3333, 0.5, 0.3534], ["H", 0.5, 0.8333, 0.3534], ["H", 0.6667, 0.6667, 0.3534], ["H", 0.6667, 0.1667, 0.3534], ["H", 0.8333, 0.5, 0.3534], ["H", 0.0, 0.8333, 0.3534], ["H", 1.0, 0.3333, 0.3534], ["Ga", 0.0047, 0.4866, 0.9951], ["Ga", 0.1634, 0.8256, 0.0022], ["Ga", 0.9978, 0.0032, 0.9995], ["Ga", 0.1729, 0.3325, 0.0021], ["Ga", 0.3339, 0.6662, 0.9991], ["Ga", 0.3318, 0.164, 0.0089], ["Ga", 0.5018, 0.501, 0.9985], ["Ga", 0.668, 0.8276, 0.9998], ["Ga", 0.5025, 0.9987, 0.9992], ["Ga", 0.6634, 0.3286, 0.0013], ["Ga", 0.8365, 0.6669, 0.9993], ["Ga", 0.8279, 0.1593, 0.0012], ["N", 0.1643, 0.6581, 0.0138], ["N", 0.3349, 0.9969, 0.0146], ["N", 0.1658, 0.163, 0.0161], ["N", 0.3379, 0.5028, 0.0144], ["N", 0.5013, 0.8326, 0.0134], ["N", 0.4984, 0.3337, 0.0148], ["N", 0.6688, 0.6621, 0.0142], ["N", 0.8307, 0.9941, 0.0151], ["N", 0.6636, 0.1639, 0.0149], ["N", 0.8361, 0.4969, 0.0122], ["N", 0.9997, 0.8351, 0.014], ["N", 0.0004, 0.3241, 0.0146], ["Ga", 0.1658, 0.6635, 0.0567], ["Ga", 0.334, 0.9977, 0.0582], ["Ga", 0.1642, 0.1661, 0.0588], ["Ga", 0.3346, 0.5013, 0.0571], ["Ga", 0.5002, 0.8328, 0.0566], ["Ga", 0.5019, 0.3361, 0.0582], ["Ga", 0.6674, 0.6664, 0.0569], ["Ga", 0.8328, 0.999, 0.0574], ["Ga", 0.6664, 0.1662, 0.0575], ["Ga", 0.8355, 0.5006, 0.0559], ["Ga", 0.9989, 0.8336, 0.057], ["Ga", 0.9996, 0.3329, 0.057], ["N", 0.0, 0.5, 0.0715], ["N", 0.1667, 0.8333, 0.0715], ["N", 0.0, 0.0, 0.0715], ["N", 0.1667, 0.3333, 0.0715], ["N", 0.3333, 0.6667, 0.0715], ["N", 0.3333, 0.1667, 0.0715], ["N", 0.5, 0.5, 0.0715], ["N", 0.6667, 0.8333, 0.0715], ["N", 0.5, 0.0, 0.0715], ["N", 0.6667, 0.3333, 0.0715], ["N", 0.8333, 0.6667, 0.0715], ["N", 0.8333, 0.1667, 0.0715], ["Ga", 0.0, 0.5, 0.1147], ["Ga", 0.1667, 0.8333, 0.1147], ["Ga", 0.0, 0.0, 0.1147], ["Ga", 0.1667, 0.3333, 0.1147], ["Ga", 0.3333, 0.6667, 0.1147], ["Ga", 0.3333, 0.1667, 0.1147], ["Ga", 0.5, 0.5, 0.1147], ["Ga", 0.6667, 0.8333, 0.1147], ["Ga", 0.5, 0.0, 0.1147], ["Ga", 0.6667, 0.3333, 0.1147], ["Ga", 0.8333, 0.6667, 0.1147], ["Ga", 0.8333, 0.1667, 0.1147], ["N", 0.1667, 0.6667, 0.1288], ["N", 0.3333, 1.0, 0.1288], ["N", 0.1667, 0.1667, 0.1288], ["N", 0.3333, 0.5, 0.1288], ["N", 0.5, 0.8333, 0.1288], ["N", 0.5, 0.3333, 0.1288], ["N", 0.6667, 0.6667, 0.1288], ["N", 0.8333, 1.0, 0.1288], ["N", 0.6667, 0.1667, 0.1288], ["N", 0.8333, 0.5, 0.1288], ["N", 0.0, 0.8333, 0.1288], ["N", 1.0, 0.3333, 0.1288], ["Ga", 0.1667, 0.6667, 0.172], ["Ga", 0.3333, 1.0, 0.172], ["Ga", 0.1667, 0.1667, 0.172], ["Ga", 0.3333, 0.5, 0.172], ["Ga", 0.5, 0.8333, 0.172], ["Ga", 0.5, 0.3333, 0.172], ["Ga", 0.6667, 0.6667, 0.172], ["Ga", 0.8333, 1.0, 0.172], ["Ga", 0.6667, 0.1667, 0.172], ["Ga", 0.8333, 0.5, 0.172], ["Ga", 0.0, 0.8333, 0.172], ["Ga", 1.0, 0.3333, 0.172], ["N", 0.0, 0.5, 0.1861], ["N", 0.1667, 0.8333, 0.1861], ["N", 0.0, 0.0, 0.1861], ["N", 0.1667, 0.3333, 0.1861], ["N", 0.3333, 0.6667, 0.1861], ["N", 0.3333, 0.1667, 0.1861], ["N", 0.5, 0.5, 0.1861], ["N", 0.6667, 0.8333, 0.1861], ["N", 0.5, 0.0, 0.1861], ["N", 0.6667, 0.3333, 0.1861], ["N", 0.8333, 0.6667, 0.1861], ["N", 0.8333, 0.1667, 0.1861], ["Ga", 0.0, 0.5, 0.2293], ["Ga", 0.1667, 0.8333, 0.2293], ["Ga", 0.0, 0.0, 0.2293], ["Ga", 0.1667, 0.3333, 0.2293], ["Ga", 0.3333, 0.6667, 0.2293], ["Ga", 0.3333, 0.1667, 0.2293], ["Ga", 0.5, 0.5, 0.2293], ["Ga", 0.6667, 0.8333, 0.2293], ["Ga", 0.5, 0.0, 0.2293], ["Ga", 0.6667, 0.3333, 0.2293], ["Ga", 0.8333, 0.6667, 0.2293], ["Ga", 0.8333, 0.1667, 0.2293], ["N", 0.1667, 0.6667, 0.2434], ["N", 0.3333, 1.0, 0.2434], ["N", 0.1667, 0.1667, 0.2434], ["N", 0.3333, 0.5, 0.2434], ["N", 0.5, 0.8333, 0.2434], ["N", 0.5, 0.3333, 0.2434], ["N", 0.6667, 0.6667, 0.2434], ["N", 0.8333, 1.0, 0.2434], ["N", 0.6667, 0.1667, 0.2434], ["N", 0.8333, 0.5, 0.2434], ["N", 0.0, 0.8333, 0.2434], ["N", 1.0, 0.3333, 0.2434], ["H", 0.3333, 1.0, 0.2659], ["H", 0.1667, 0.1667, 0.2659], ["H", 0.3333, 0.5, 0.2659], ["H", 0.5, 0.8333, 0.2659], ["H", 0.6667, 0.6667, 0.2659], ["H", 0.6667, 0.1667, 0.2659], ["H", 0.8333, 0.5, 0.2659], ["H", 0.0, 0.8333, 0.2659], ["H", 1.0, 0.3333, 0.2659], ["Lu", 0.2922, 0.3616, 0.8705], ["Lu", 0.8342, 0.1264, 0.8145], ["O", 0.759, 0.5456, 0.7148], ["O", 0.3282, 0.3736, 0.8233], ["Lu", 0.669, 0.9621, 0.933], ["O", 0.9066, 0.3397, 0.686], ["O", 0.6343, 0.0793, 0.798], ["O", 0.4345, 0.2697, 0.8717], ["Lu", 0.6751, 0.6593, 0.9291], ["Lu", 0.7037, 0.6855, 0.6883], ["Lu", 0.8266, 0.4731, 0.9424], ["O", 0.1597, 0.8335, 0.7526], ["Lu", 0.5333, 0.6865, 0.7553], ["Lu", 0.9654, 0.6857, 0.8784], ["Lu", 0.9212, 0.689, 0.7465], ["O", 0.7733, 0.2475, 0.8466], ["N", 0.677, 0.3611, 0.6619], ["O", 0.171, 0.8324, 0.9627], ["Lu", 0.9523, 0.015, 0.7503], ["O", 0.8473, 0.6684, 0.9577], ["O", 0.1484, 0.3672, 0.9033], ["O", 0.6692, 0.8091, 0.9596], ["O", 0.4553, 0.0753, 0.7622], ["O", 0.9052, 0.8394, 0.7172], ["Lu", 0.9601, 0.3573, 0.7391], ["O", 0.4744, 0.5376, 0.8985], ["O", 0.1321, 0.117, 0.8651], ["O", 0.4453, 0.8203, 0.7605], ["Lu", 0.0001, 0.2506, 0.9408], ["O", 0.6343, 0.3202, 0.9609], ["Lu", 0.0735, 0.9144, 0.9368], ["O", 0.925, 0.6591, 0.7943], ["Lu", 0.6515, 0.3687, 0.8675], ["O", 0.03, 0.456, 0.7817], ["O", 0.6339, 0.2096, 0.8985], ["O", 0.3227, 0.585, 0.8554], ["O", 0.7377, 0.2806, 0.7441], ["N", 0.2463, 0.7162, 0.8072], ["O", 0.338, 0.6697, 0.958], ["Lu", 0.4906, 0.1657, 0.8028], ["O", 0.5061, 0.5218, 0.6597], ["Lu", 0.776, 0.7924, 0.806], ["Lu", 0.5388, 0.4843, 0.8072], ["Lu", 0.5616, 0.6978, 0.8635], ["O", 0.858, 0.6818, 0.6596], ["O", 0.6544, 0.375, 0.8178], ["O", 0.5162, 0.9881, 0.7094], ["Lu", 0.4827, 0.8538, 0.807], ["O", 0.2825, 0.0722, 0.8174], ["O", 0.8013, 0.1264, 0.9618], ["Lu", 0.6016, 0.3769, 0.7413], ["Lu", 0.8884, 0.4692, 0.8116], ["O", 0.0134, 0.572, 0.7267], ["N", 0.9873, 0.9496, 0.7955], ["Lu", 0.4937, 0.1606, 0.9318], ["O", 0.3468, 0.6843, 0.6603], ["O", 0.865, 0.127, 0.7248], ["O", 0.5331, 0.7105, 0.7087], ["Lu", 0.2158, 0.6713, 0.7605], ["Lu", 0.1403, 0.1564, 0.8147], ["Lu", 0.2759, 0.0447, 0.867], ["Lu", 0.6256, 0.0457, 0.8694], ["O", 0.1198, 0.8349, 0.8497], ["O", 0.148, 0.7153, 0.9003], ["N", 0.6557, 0.0596, 0.6519], ["O", 0.6963, 0.8249, 0.8996], ["O", 0.7291, 0.9085, 0.7694], ["Lu", 0.248, 0.7318, 0.8566], ["Lu", 0.3081, 0.8147, 0.9321], ["O", 0.2837, 0.0233, 0.9163], ["O", 0.0807, 0.2185, 0.7727], ["O", 0.0133, 0.0371, 0.9595], ["O", 0.3199, 0.5243, 0.7659], ["N", 0.9886, 0.4367, 0.9551], ["O", 0.4433, 0.4253, 0.7155], ["Lu", 0.4658, 0.3179, 0.6754], ["O", 0.1975, 0.3269, 0.9625], ["O", 0.1906, 0.3576, 0.6584], ["O", 0.6881, 0.8217, 0.6583], ["O", 0.5064, 0.5103, 0.958], ["Lu", 0.8916, 0.5294, 0.6832], ["O", 0.9909, 0.0462, 0.6588], ["Lu", 0.9739, 0.3382, 0.8721], ["O", 0.4318, 0.9577, 0.8455], ["Lu", 0.3374, 0.5178, 0.6876], ["O", 0.8541, 0.1272, 0.9001], ["N", 0.0424, 0.2797, 0.8352], ["O", 0.1521, 0.8262, 0.6641], ["Lu", 0.08, 0.9525, 0.6835], ["O", 0.5005, 0.2159, 0.7099], ["Lu", 0.3375, 0.0129, 0.7265], ["Lu", 0.2146, 0.4833, 0.811], ["O", 0.9464, 0.8444, 0.8996], ["O", 0.994, 0.5313, 0.8529], ["Lu", 0.5328, 0.8585, 0.6771], ["O", 0.1729, 0.0943, 0.7223], ["O", 0.5303, 0.6869, 0.809], ["O", 0.6736, 0.6076, 0.7694], ["O", 0.6887, 0.6198, 0.844], ["Lu", 0.2691, 0.315, 0.7466], ["Lu", 0.3269, 0.4975, 0.9357], ["Lu", 0.128, 0.8564, 0.8022], ["O", 0.4876, 0.896, 0.9022], ["Lu", 0.6365, 0.0403, 0.7505], ["O", 0.2942, 0.1322, 0.6595], ["Lu", 0.8981, 0.9858, 0.8766], ["Lu", 0.0118, 0.2231, 0.6849], ["N", 0.7315, 0.9387, 0.8416], ["Lu", 0.6775, 0.1984, 0.6885], ["O", 0.7725, 0.5239, 0.9007], ["O", 0.1539, 0.3764, 0.7162], ["O", 0.4965, 0.999, 0.9576], ["O", 0.4429, 0.3135, 0.7747]]}, "definitions": "The barrier for holes is the channel's valence edge less the insulator's, and that for electrons is the insulator's conduction edge less the channel's. By our own rule, the glass's valence edge passes over one filled level for every 20 anions, which in oxides usually puts it 0.2 to 0.7 eV under the highest, and with nitrogen can put it further. Its conduction edge passes over up to as many empty levels that are spread over fewer than ten atoms.", "run_times": ["r²SCAN and HSE06 on the channel's crystal (4 atoms): 11 s on 16 vCPUs (Intel Xeon).", "melt, quench and vibrations of the glass with PET-MAD, 6 runs (102 atoms): 1,807 to 3,813 s each on 4 vCPUs (AMD EPYC).", "r²SCAN relaxation of the glass in the DFT code, 6 runs (102 atoms): 217 to 695 s each on 16 vCPUs (AMD EPYC).", "levels of the glass in the DFT code, once with HSE06 and twice with dielectric-dependent PBE0, 6 runs (102 atoms): 584 to 1,230 s each on 16 vCPUs (AMD EPYC, Intel Xeon).", "melt and quench of the insulator on the channel with PET-MAD, 10 runs (281 atoms): 1,352 to 1,628 s each on 16 vCPUs (AMD EPYC).", "r²SCAN relaxation of the stack in the DFT code, 10 runs (371 atoms): 505 to 1,163 s each on 16 vCPUs (AMD EPYC, Intel Xeon)."]}